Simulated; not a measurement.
{"formula": "Bi2O2S", "space_group": "P-3m1", "property": "lattice thermal conductivity", "of": {"temperature_K": 300}, "method": {"name": "harmonic phonons by finite displacements in r²SCAN", "program": "Our DFT code for the forces and phonopy 4.13 for the interpolation, with our own scripts for the force constants and sums", "known_error": "In our tests of r²SCAN, 11 of 136 crystals with a measured structure had an imaginary mode, and in 7 crystals whose lowest mode was at 20i to 73i cm⁻¹, VASP's lay within 9 cm⁻¹ of it."}, "notes": ["Wavevectors q are in the reciprocal axes of the conventional cell.", "The vibrations are calculated without spin–orbit coupling, which can shift them with such heavy atoms.", "The remaining notes are on the crystal's structure and ground state.", "Without spin–orbit coupling, the gap in r²SCAN of a compound of Pb, Bi or Po can be far wider than the real one, as it is in PbTe and Bi₂Te₃.", "With spin–orbit coupling a gap in r²SCAN is usually too narrow, so it needn't be nearer the real one than the gap without."], "caution": "The crystal's structure or ground state is in some doubt; see the notes after the results.", "values": {"conductivity_W_per_m_K": null}, "structure": {"cell": {"a": 3.964, "c": 6.794}, "sites": [["Bi", "2d", "1/3", "2/3", 0.2788], ["O", "2d", "1/3", "2/3", 0.6205], ["S", "1a", 0, 0, 0]], "relaxed_in": "r²SCAN", "starting_structure": "a calculated one from the Open Quantum Materials Database"}, "ground_state": {"method": "r²SCAN", "program": "our DFT code", "energy_above_hull_meV_per_atom": 40, "magnetic_order": "none"}, "notes_on_the_results": {"notes": ["No conductivity was calculated, since the Boltzmann equation needs every phonon to be real.", "There are imaginary modes at 2 of the 8 wavevectors that were calculated. The lowest calculated mode is 59i cm⁻¹ at q = (1/4, 1/4, 0). It has 63% of its kinetic energy on O, 21% on Bi and 16% on S, and moves the atoms mostly perpendicular to c. O moves furthest. So the crystal would distort at 0 K, unless zero-point motion prevents it. Heat can make such a structure stable, which harmonic phonons can't show. The interpolation between the waves goes down to 117i cm⁻¹, which may be its own error.", "The remaining notes are on the crystal's structure and ground state.", "The crystal lies 40 meV per atom above another structure of this formula, one from the Materials Project in space group Pnnm."]}, "run_times": {"this_property": ["Our DFT code, r²SCAN single point, 22 runs: from 7 s (5 atoms, 288 k-points) to 26 s (10 atoms, 144 k-points) on 4 vCPUs (AMD EPYC), summing to 7.7 min.", "Our DFT code, r²SCAN single point, 19 runs (20 atoms, 72 k-points): 15 to 21 s each on 16 vCPUs (AMD EPYC), summing to 5.4 min.", "Our DFT code, r²SCAN DFPT permittivity and Born charges with their ground state (5 atoms, 196 k-points, further k-points of its own for the field's response): 23 s on 4 vCPUs (AMD EPYC).", "phonopy, phonon spectrum and thermal properties from given force constants (5 atoms): 3 s on 4 vCPUs (AMD EPYC).", "phonopy, phonon density of states from given force constants (5 atoms): 2 s on 4 vCPUs (AMD EPYC).", "Together these used 2.0 vCPU-hours."]}}